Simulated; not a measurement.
{"formula": "CaPbGeCl6", "space_group": "P4_2nm", "property": "relaxed structure and formation energy", "method": {"name": "r²SCAN+rVV10", "program": "dft"}, "notes": ["A learned potential took the relaxation's first steps, and DFT finished it. No distortion of lower symmetry was looked for, except any that an order of spins or orbitals brings, so the crystal may be unstable against one.", "The values with spin–orbit coupling rest on a further run, with no atom moved. All the others leave it out. In our tests on four compounds of Pb, formation energies lay 0.12 eV per atom below measured enthalpies on average without the coupling, and 0.03 below with it.", "The hull is built from a list of measured and predicted phases of these elements, in the same method. Most of those were relaxed by a learned potential and then loosely by DFT, which in a few left the potential's cell as it was.", "Without spin–orbit coupling, which lowers free atoms of Tl, Pb, Bi and Po, the cohesive energy is too high.", "A label such as Cl1 counts that element's sites, in the structure's order.", "The formation energy is relative to fcc Ca, fcc Pb, diamond Ge and Cl₂ molecules.", "Our list of phases has no other structure of this formula, so none was compared.", "Without spin–orbit coupling, the gap in r²SCAN+rVV10 of a halide of Tl or Pb is typically about 10% too narrow.", "With spin–orbit coupling a gap in r²SCAN+rVV10 is usually too narrow, so it needn't be nearer the real one than the gap without."], "structure": {"cell": {"a": 6.45, "c": 12.49}, "sites": [["Ca", "2a", 0, 0, 0], ["Pb", "2a", 0, 0, 0.333], ["Ge", "2a", 0, 0, 0.6671], ["Cl", "4c", 0.1863, 0.1863, 0.828], ["Cl", "4c", 0.2024, 0.2024, 0.5096], ["Cl", "4c", 0.2072, 0.2072, 0.1591]], "relaxed_in": "r²SCAN+rVV10", "before_relaxation": {"source": "a calculated one from the Alexandria database", "space_group": "P4_2nm", "cell": {"a": 6.548, "c": 12.653}, "sites": [["Ca", "2a", 0, 0, 0], ["Pb", "2a", 0, 0, 0.3325], ["Ge", "2a", 0, 0, 0.6669], ["Cl", "4c", 0.1856, 0.1856, 0.8285], ["Cl", "4c", 0.201, 0.201, 0.5096], ["Cl", "4c", 0.206, 0.206, 0.1591]]}}, "values": {"formation_energy_eV_per_atom": -1.674, "energy_above_hull_meV_per_atom": 71, "cohesive_energy_eV_per_atom": 3.59, "band_gap_eV": 3.6, "gap_is_direct": false, "least_direct_gap_eV": 3.64, "density_g_per_cm3": 3.4, "volume_Å3_per_atom": 28.87, "magnetic_order": "none", "formation_energy_with_spin_orbit_eV_per_atom": -1.638, "band_gap_with_spin_orbit_eV": 2.98, "least_direct_gap_with_spin_orbit_eV": 3.07, "dimensions_of_bonding": 3, "is_polar": true, "nearest_neighbours_Å": {"Ge–Cl": 2.63, "Ca–Cl": 2.72, "Pb–Cl": 2.86}, "neighbours": {"Ca": "6 Cl (2 at 2.72 and 4 at 2.74 Å) [CaCl₆ octahedron, angles 77 to 98°]", "Pb": "6 Cl (2 at 2.86 and 4 at 2.88 Å) [PbCl₆ octahedron, angles 80 to 99°]", "Ge": "6 Cl (2 at 2.63, 2 at 2.67 and 2 at 2.70 Å) [GeCl₆ octahedron, angles 80 to 97°]", "Cl1": "1 Ge at 2.63 Å, 1 Ca at 2.74 Å and 1 Pb at 2.86 Å", "Cl2": "1 Ge at 2.70 Å, 1 Ca at 2.72 Å and 1 Pb at 2.88 Å", "Cl3": "1 Ge at 2.67 Å, 1 Ca at 2.74 Å and 1 Pb at 2.88 Å"}, "lowest_mixture_of_other_formulas": [{"formula": "PbCl2", "space_group": "Pnma", "share_of_atoms": 0.333, "formation_energy_eV_per_atom": -1.464, "structure_is_from": "the Materials Project"}, {"formula": "CaCl2", "space_group": "Pbca", "share_of_atoms": 0.333, "formation_energy_eV_per_atom": -2.808, "structure_is_by_analogy": true}, {"formula": "GeCl4", "space_group": "P2_1/c", "share_of_atoms": 0.278, "formation_energy_eV_per_atom": -1.155, "structure_is_from": "the Materials Project"}, {"formula": "Ge", "share_of_atoms": 0.056}], "energy_above_that_mixture_meV_per_atom": 71}, "notes_on_the_results": {"notes": ["Through its 6 Cl, Ca shares edges with 1 Pb and 1 Ge, and corners with 4 Pb and 4 Ge. Through its 6 Cl, Pb shares edges with 1 Ca and 1 Ge, and corners with 4 Ca and 4 Ge. Through its 6 Cl, Ge shares edges with 1 Ca and 1 Pb, and corners with 4 Ca and 4 Pb.", "The CaCl₂ in the mixture lies 10 meV per atom below a measured form, which is in space group Pnnm (COD 1011280).", "No moments survive from a start with parallel spins.", "The band gap is indirect, from Γ to a point near k = (0.2, 0.2, 0). At their nearest, the two edges' k-points lie 0.28 Å⁻¹ apart. The least direct gap lies at Γ. Here k is in the reciprocal axes of the conventional cell."], "on_the_method": {"known_error": "On compounds with a large volume per atom in our tests, it missed measured formation enthalpies by 0.06 eV per atom and volumes by 1.7% on average. Its competing phases and elements may have used any of our builds. Put on one zero, their energies agreed within 0.13 meV per atom in nine of ten, but about one magnetic run in fifty ended in another state."}}, "run_times": {"relaxation_and_ground_state": ["The learned potential PET-MAD, first guess at the structure, which DFT may not use (18 atoms): 10 s on 4 vCPUs (Intel Xeon).", "r²SCAN+rVV10 single point, 3 runs (18 atoms): from 12 s (18 k-points) to 24 s (16 k-points, spin-polarised) on 4 vCPUs (Intel Xeon), summing to 58 s.", "r²SCAN+rVV10 relaxation (18 atoms, 16 k-points, 5 steps): 25 s on 4 vCPUs (Intel Xeon).", "r²SCAN+rVV10 single point with band energies (18 atoms, 16 k-points, bands at 31 k-points): 14 s on 16 vCPUs (Intel Xeon).", "r²SCAN+rVV10 single point with band energies (18 atoms, 16 k-points, bands at 10 k-points): 24 s on 4 vCPUs (Intel Xeon).", "r²SCAN+rVV10+SOC single point with band energies, 2 runs (18 atoms, 18 k-points): 23 s (bands at 11 k-points) and 38 s (with a search for the band edges over many further k-points) on 16 vCPUs (Intel Xeon).", "Together these used 28 vCPU-minutes."]}}